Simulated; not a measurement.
{"conductor": "Al (fcc)", "boundary": "Σ37 (743)[-111] symmetric tilt boundary", "disorientation_deg": 50.6, "series": ["The resistance of grain boundaries in Al (fcc): symmetric tilt about [-111]", "The resistance of the Σ37 (743)[-111] symmetric tilt boundary in cubic conductors"], "method": "Landauer transmission at zero bias between two semi-infinite perfect crystals, from plane-wave PAW DFT in our DFT code, in r²SCAN, PBEsol and LAK (the meta-GGA of Lebeda, Aschebrock and Kümmel), all on one structure. The junction's potential comes from a slab of 216 atoms, with about 15 Å or more of each crystal, k-points that span 38 Å or more, a Gaussian smearing of 0.1 eV and no search for lower electronic states. Each crystal's potential comes from a bulk run of its own. The plane waves fade out smoothly around 300 eV in r²SCAN, 300 eV in PBEsol and 570 eV in LAK. The conductance per area, G, is averaged over the electrons' energies at 300 K, with the atoms at rest, and is summed over 581 inequivalent k-points in r²SCAN, which the program refined. With G₁ and G₂ the perfect crystals' ballistic conductances, the specific resistance is 1/G − (1/G₁ + 1/G₂)/2, a formula that takes the arriving electrons' directions to be randomised. 1 fΩ m² is 10⁻¹⁵ Ω m². In r²SCAN, PBEsol and LAK we left out the program's second self-consistent run, at 300 K and on refined k-points.", "structure_found_by": "The clean boundary is flat, ordered and at 0 K. 1,270 trials on interatomic potentials, ranked by the learned potential PET-MAD, proposed its forms. r²SCAN relaxed the best in a periodic bicrystal, whose boundaries are about 14 Å apart, and this is the lowest that ended soundly, or the simplest that ties with it. It was then set between two perfect crystals at r²SCAN's lattice, which were held at the offset of that bicrystal's grains, and r²SCAN relaxed the 20 Å between them again, in a slab with about 7 Å or more of each.", "tests": "On 15 ordered grain boundaries in 11 conductors, 25 Å of each crystal in the slab changed the resistance by at most 0.5%. Relaxing a region about 10 Å thicker around each of those boundaries changed its resistance by at most 2%. As a second code, SIESTA with TBtrans repeated 200 of our smaller ordered boundaries in PBEsol, on the same structures and by the same formula. Of those, 95 had a guest, and 183 were drawn at random. It gave no result on 2 more. Our DFT code's whole resistance differed from SIESTA's by a median 1.3%, and by at most 20%.", "lab_check": "This method missed its lab check. As a share of what measured polycrystals show for each boundary crossed, which is itself uncertain by up to twofold, the median resistance of clean coincidence boundaries was about 90% in Al, 20% in Cu and 20% in Ni. Against less certain measurements it was about 50% in Au and 80% in Mo. Aluminium's coherent twin resisted 9 times as much as in its one measurement, in each of two programs. Earlier studies by this method missed too, as real boundaries in bulk metals resisted more than the calculated ones.", "results": {"r²SCAN": {"specific_resistance_fOhm_m2": 0.352, "conductance_per_fOhm_m2": 0.9427, "perfect_crystal's_ballistic_conductance_per_fOhm_m2": 1.41, "percent_of_channels_reflected": 33.2, "program's_estimate_of_the_k_sum's_error_in_the_conductance_percent": 0.7}, "PBEsol": {"specific_resistance_fOhm_m2": 0.311, "conductance_per_fOhm_m2": 1.018, "perfect_crystal's_ballistic_conductance_per_fOhm_m2": 1.49, "percent_of_channels_reflected": 31.7, "program's_estimate_of_the_k_sum's_error_in_the_conductance_percent": 0.8}, "LAK": {"specific_resistance_fOhm_m2": 0.362, "conductance_per_fOhm_m2": 0.9218, "perfect_crystal's_ballistic_conductance_per_fOhm_m2": 1.38, "percent_of_channels_reflected": 33.4, "program's_estimate_of_the_k_sum's_error_in_the_conductance_percent": 0.7}}, "range_across_methods_as_percent_of_their_mean": 14.8, "resistivity_that_one_such_boundary_across_a_line_every_10_nm_would_add_uOhm_cm": {"r²SCAN": 3.52, "PBEsol": 3.11, "LAK": 3.62}, "copper_calculated_likewise": {"boundary": "Σ5 (210)[001] symmetric tilt boundary", "specific_resistance_fOhm_m2": {"r²SCAN": 0.142, "PBEsol": 0.14, "LAK": 0.146}, "this_boundary's_over_that": {"r²SCAN": 2.5, "PBEsol": 2.2, "LAK": 2.5}}, "the_boundary": {"about": "In r²SCAN, for the clean boundary in the periodic bicrystal. A bond joins atoms within 3.41 Å. An atom is disturbed if its neighbours lie, as a root mean square, over a tenth of the shortest bond from their places in either grain.", "lattice_constants_A": [3.995, 3.995, 3.995], "energy_J_m2": 0.642, "excess_volume_A3_per_A2": 0.41, "repeat's_area_A2": 68.6, "the_boundary's_plane_is": "no mirror or glide plane", "disturbed_atoms_per_nm2": 30.6, "net_bonds_missing_per_nm2": 16.0, "shortest_distances_A": {"bicrystal": {"Al–Al": 2.54}, "bulk": {"Al–Al": 2.82}}}, "its_electrons": {"method": "r²SCAN", "percent_reflected_at_0.15_eV_below_the_Fermi_level_at_it_and_0.15_eV_above": [32, 33, 33]}, "structure": {"repeat_in_the_plane_A": [[6.9189, 0.0, 0.0], [-2.3063, 9.9198, 0.0]], "lower_crystal": {"fills_the_heights_below_A": 4.201, "vectors_A": [[6.9189, 0.0, 0.0], [-2.3063, 9.9198, 0.0], [0.0, -2.8151, 0.2322]], "atoms_A": [["Al", 4.793, 5.71, 7.104]]}, "atoms_between_A": [["Al", -2.123, 9.729, 4.319], ["Al", 4.796, 6.912, 4.548], ["Al", 4.799, 4.097, 4.784], ["Al", 4.802, 1.283, 5.015], ["Al", 2.493, 8.393, 5.247], ["Al", 2.494, 5.572, 5.478], ["Al", 2.499, 2.753, 5.709], ["Al", 0.191, 9.861, 5.945], ["Al", 0.19, 7.049, 6.187], ["Al", 0.196, 4.23, 6.418], ["Al", 0.2, 1.417, 6.643], ["Al", 4.811, 8.521, 6.871], ["Al", 4.803, 5.697, 7.104], ["Al", 4.809, 2.882, 7.339], ["Al", 4.809, 0.08, 7.579], ["Al", 2.498, 7.183, 7.784], ["Al", 2.501, 4.342, 8.024], ["Al", 2.512, 1.531, 8.275], ["Al", 0.19, 8.661, 8.525], ["Al", 0.183, 5.839, 8.745], ["Al", 0.201, 3.027, 8.98], ["Al", 0.202, 0.224, 9.186], ["Al", 4.804, 7.306, 9.409], ["Al", 4.799, 4.467, 9.655], ["Al", 4.822, 1.687, 9.937], ["Al", 2.491, 8.808, 10.113], ["Al", 2.488, 5.979, 10.275], ["Al", 2.503, 3.105, 10.581], ["Al", 2.513, 0.355, 10.921], ["Al", 0.176, 7.458, 11.106], ["Al", 0.17, 4.634, 11.326], ["Al", 0.226, 1.84, 11.557], ["Al", 4.811, 8.953, 11.658], ["Al", 4.821, 6.06, 11.927], ["Al", 4.804, 3.284, 12.328], ["Al", 4.83, 0.48, 12.486], ["Al", 2.498, 7.551, 12.566], ["Al", 2.521, 4.754, 12.693], ["Al", 2.593, 1.984, 13.484], ["Al", 0.316, 9.047, 13.609], ["Al", 0.174, 6.178, 13.818], ["Al", 0.106, 3.366, 13.947], ["Al", 4.843, 7.712, 14.021], ["Al", 0.247, 0.551, 14.023], ["Al", 2.186, 4.668, 15.207], ["Al", 2.22, 7.523, 15.224], ["Al", 4.461, 0.457, 15.273], ["Al", 4.491, 3.232, 15.339], ["Al", 4.451, 5.984, 15.971], ["Al", 4.398, 8.959, 16.279], ["Al", -0.165, 1.846, 16.35], ["Al", -0.19, 4.617, 16.503], ["Al", -0.194, 7.445, 16.605], ["Al", 2.133, 0.332, 16.882], ["Al", 2.145, 3.07, 17.313], ["Al", 2.108, 5.969, 17.571], ["Al", 2.082, 8.775, 17.717], ["Al", 4.437, 1.652, 17.881], ["Al", 4.429, 4.422, 18.211], ["Al", 4.434, 7.275, 18.455], ["Al", 6.733, 0.211, 18.703], ["Al", -0.178, 3.016, 18.889], ["Al", -0.19, 5.827, 19.088], ["Al", -0.189, 8.628, 19.3], ["Al", 2.139, 1.492, 19.583], ["Al", 2.127, 4.324, 19.829], ["Al", 2.123, 7.164, 20.057], ["Al", 4.432, 0.054, 20.266], ["Al", 4.438, 2.849, 20.514], ["Al", 4.437, 5.671, 20.751], ["Al", 4.439, 8.494, 20.99], ["Al", -0.176, 1.394, 21.22], ["Al", -0.176, 4.209, 21.436], ["Al", -0.177, 7.021, 21.659], ["Al", -0.172, 9.824, 21.899], ["Al", 2.135, 2.723, 22.138], ["Al", 2.134, 5.549, 22.366], ["Al", 2.128, 8.366, 22.598], ["Al", 4.433, 1.255, 22.839], ["Al", 4.437, 4.072, 23.068], ["Al", 4.438, 6.889, 23.305], ["Al", 4.438, 9.702, 23.535], ["Al", -0.176, 2.6, 23.766], ["Al", -0.178, 5.416, 23.99], ["Al", -0.181, 8.226, 24.23], ["Al", 2.124, 1.121, 24.463]], "upper_crystal": {"fills_the_heights_above_A": 24.578, "vectors_A": [[-6.9189, 0.0, 0.0], [2.3063, -9.9198, 0.0], [0.0, 2.8151, 0.2322]], "atoms_A": [["Al", -0.18, 4.21, 21.444]]}}, "run_times": ["r²SCAN relaxation between two leads, in our DFT code (146 atoms): 76 s on 32 vCPUs (AMD EPYC 9755).", "r²SCAN transmission in our DFT code (216 atoms): 141 s on one H100.", "PBEsol transmission in our DFT code (216 atoms): 146 s on one H100.", "LAK transmission in our DFT code (216 atoms): 231 s on one H100."]}